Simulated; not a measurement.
{"formula": "Ba3Pd7In2", "space_group": "R-3m", "property": "relaxed structure and formation energy", "method": {"name": "r²SCAN", "program": "dft", "known_error": "On alloys and other crystals with few anions or none in our tests, it missed measured formation enthalpies by 0.05 eV per atom and volumes by 1.5% on average. Its competing phases and elements may have used any of our builds. Put on one zero, their energies agreed within 0.13 meV per atom in nine of ten, but about one magnetic run in fifty ended in another state."}, "notes": ["A learned potential took the relaxation's first steps, and DFT finished it. No distortion of lower symmetry was looked for, except any that an order of spins or orbitals brings, so the crystal may be unstable against one.", "The hull is built from a list of measured and predicted phases of these elements, in the same method. Most of those were relaxed by a learned potential and then loosely by DFT, which in a few left the potential's cell as it was.", "In our tests the cohesive energies of 22 transition metals missed by 0.4 eV per atom on average, and a compound carries its elements' errors in proportion.", "The states at the Fermi level are averaged over about 0.1 eV.", "A label such as Ba1 counts that element's sites, in the structure's order.", "The formation energy is relative to bcc Ba, fcc Pd (ferromagnetic in r²SCAN, unlike the real metal; the moments lower that metal by about 10 meV per Pd atom) and tetragonal In.", "Our list of phases has no other structure of this formula, so none was compared."], "structure": {"cell": {"a": 5.858, "c": 26.549}, "sites": [["Ba", "3a", 0, 0, 0], ["Ba", "6c", 0, 0, 0.1399], ["Pd", "3b", 0, 0, 0.5], ["Pd", "18h", 0.1633, 0.8367, 0.414], ["In", "6c", 0, 0, 0.3313]], "relaxed_in": "r²SCAN", "before_relaxation": {"source": "a calculated one from the Alexandria database", "space_group": "R-3m", "cell": {"a": 5.917, "c": 26.849}, "sites": [["Ba", "3a", 0, 0, 0], ["Ba", "6c", 0, 0, 0.1399], ["Pd", "3b", 0, 0, 0.5], ["Pd", "18h", 0.1636, 0.8364, 0.414], ["In", "6c", 0, 0, 0.3315]]}}, "values": {"formation_energy_eV_per_atom": -0.631, "energy_above_hull_meV_per_atom": 46, "cohesive_energy_eV_per_atom": 3.93, "band_gap_eV": 0.0, "states_at_fermi_level_per_eV_per_atom": 0.39, "unenhanced_sommerfeld_coefficient_mJ_per_K2_per_mol_of_atoms": 0.92, "density_g_per_cm3": 8.75, "volume_Å3_per_atom": 21.92, "magnetic_order": "none", "dimensions_of_bonding": 3, "is_polar": false, "nearest_neighbours_Å": {"Pd–In": 2.71, "Pd–Pd": 2.82, "Ba–Pd": 3.32, "Ba–In": 3.38}, "neighbours": {"Ba1": "6 In at 3.38 Å, 12 Pd at 3.63 Å and 2 Ba at 3.71 Å", "Ba2": "12 Pd (6 at 3.32 and 6 at 3.46 Å) and 4 Ba (3 at 3.67 and 1 at 3.71 Å)", "Pd1": "6 Pd at 2.82 Å and 6 Ba at 3.46 Å [icosahedron]", "Pd2": "2 In at 2.71 and 2.75 Å, 5 Pd (1 at 2.82, 2 at 2.87 and 2 at 2.99 Å) and 5 Ba (2 at 3.32, 1 at 3.46 and 2 at 3.63 Å) [icosahedron]", "In": "6 Pd (3 at 2.71 and 3 at 2.75 Å), 3 Ba at 3.38 Å and 3 In at 3.38 Å"}, "lowest_mixture_of_other_formulas": [{"formula": "BaPd2", "space_group": "Fd-3m", "share_of_atoms": 0.5, "formation_energy_eV_per_atom": -0.648, "structure_is_from": "the Materials Project"}, {"formula": "BaPd3In2", "space_group": "P6mm", "share_of_atoms": 0.5, "formation_energy_eV_per_atom": -0.707, "structure_is_from": "our own calculations"}], "energy_above_that_mixture_meV_per_atom": 46}, "notes_on_the_results": {"notes": ["The relaxed crystal is itself among the listed phases, one from Alexandria.", "No lower state came from starting with parallel spins."]}, "run_times": {"relaxation_and_ground_state": ["The learned potential PET-MAD, first guess at the structure, which DFT may not use (12 atoms): 17 s on 4 vCPUs (Intel Xeon).", "r²SCAN single point, 5 runs (12 atoms): from 7 s (196 k-points, light settings) to 13 s (196 k-points, spin-polarised, light settings) on 4 vCPUs (AMD EPYC), summing to 54 s.", "r²SCAN relaxation (12 atoms, 196 k-points, 5 steps): 11 s on 16 vCPUs (AMD EPYC).", "r²SCAN single point with band energies (12 atoms, 196 k-points, bands at 98 k-points): 8 s on 16 vCPUs (AMD EPYC).", "Together these used 9.8 vCPU-minutes."]}}